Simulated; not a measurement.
{"formula": "Fe4Si", "space_group": "I4/m", "property": "magnetic ground state among collinear orders", "method": {"name": "r²SCAN", "program": "dft", "known_error": "On metals of V to Ni other than oxides and halides in our tests, it told rightly whether a magnet has a net moment or is an antiferromagnet in 82 of 96, made strong magnets' net moments 14% too large on average, and gave moments to 13 of 22 that have no magnetic order. Its competing phases and elements may have used one too. Put on one zero, their energies agreed within 0.13 meV per atom in nine of ten, but about one magnetic run in fifty ended in another state."}, "notes": ["The moments are spins alone, and a site's is that within a sphere whose radius is about 0.4 of its atom's shortest bond.", "Moments that are too large can reverse the polarisation's sign, as they do in iron.", "r²SCAN puts the magnetic metals Cr, Fe and Co too low in energy beside many of their compounds, so one that has been made can seem unstable, most of all where that element is among its competing phases.", "In our tests r²SCAN made most magnetic metals' net moments too large, a few by over half. A weak moment can be several times too large, and even a large one may not be real."], "caution": "Some of these results are doubtful; see the notes after them.", "values": {"magnetic_order": "ferromagnetic", "kind_of_order_is_decided_in_this_method": true, "net_moment_μB_per_formula_unit": 10.03, "magnetisation_T": 2.01, "site_moments_μB": {"Fe": 2.62, "Si": -0.1}, "spin_polarisation_at_fermi_level_percent": -26, "list_of_orders": [{"order": "parallel spins", "energy_meV_per_magnetic_atom": 0}, {"order": "spins opposed in none of the Fe–Fe pairs at 2.43 Å, none at 2.51 Å and half at 2.56 Å", "energy_meV_per_magnetic_atom": 98}, {"order": "spins opposed in none of the Fe–Fe pairs at 2.43 Å, all at 2.51 Å and half at 2.56 Å", "energy_meV_per_magnetic_atom": 154}, {"order": "spins opposed in half of the Fe–Fe pairs at 2.43 Å, none at 2.51 Å and half at 2.56 Å", "energy_meV_per_magnetic_atom": 159}, {"order": "spins opposed in all of the Fe–Fe pairs at 2.43 Å, none at 2.51 Å and none at 2.56 Å", "energy_meV_per_magnetic_atom": 272}]}, "structure": {"cell": {"a": 5.482, "c": 3.862}, "sites": [["Fe", "8h", 0.2038, 0.3953, 0], ["Si", "2a", 0, 0, 0]], "relaxed_in": "r²SCAN", "starting_structure": "a calculated one from the Alexandria database"}, "ground_state": {"method": "r²SCAN", "program": "dft", "energy_above_hull_meV_per_atom": 61}, "notes_on_the_results": {"notes": ["By their coarse meshes of k-points, the list's energies can be several meV off.", "The polarisation is averaged over about 0.1 eV, and is negative since it favours the minority spin.", "This is the lowest state found from 11 collinear starts. The list's distances and energies, per Fe, are from rougher runs with fewer k-points, on the structure relaxed from parallel spins. One opposed order ends in a cell of another shape, which differs from this one by a strain of up to 20%, and lies 25 meV per Fe above this state. That isn't a coupling of the spins. An order that turns over less often, as with two layers up and two down, or unevenly, as with one spin in four, lies closer to parallel spins, at +98 meV per Fe in the rougher runs, but isn't counted as the best other state. The list leaves out further states, from +195 up."]}}